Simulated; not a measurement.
{"series": "Core levels after a step on hydroxylated monoclinic HfO₂(-111), with 2.3 terminal OH and 2.3 bridging OH per nm²: M(OiPr)₄ binds at O–H and loses OiPr as iPrOH", "what_changes": "the central atom M", "about": "These values are gathered from the members' own records, and the series may have further members that aren't given here. A pair of members is compared in the methods that have both. The methods disagree on it if two put it in opposite orders, each by more than any stated margin, and it's otherwise too close to tell if one is within that margin. Signs are counted likewise. A percentage is null where the mean size is within the margin. Agreement between methods doesn't show that they're right.", "quantities": [{"quantity": "O 1s binding energy from the clean face's vacuum level, in eV", "methods_and_checks": ["Plane-wave PAW DFT in VASP 6.6.1, as the difference of total energies with and without a core hole, corrected on a surface for the hole's periodic images. Each functional takes the same structure, which r²SCAN+rVV10 in our DFT code relaxed, mostly from a learned potential's proposal. Each element's binding energies are tied to one measured line, so the functionals' agreement on their size shows little, and it's their changes between members that test them. The runs have a frozen core, and on our test molecules r²SCAN's 2p shifts of Al, Si, P and S were on average 6 to 7% larger than all-electron PySCF's, by up to 0.6 eV, and some metals' were off by as large a share or more. A small shift whose initial- and final-state parts nearly cancel can be off by a larger one. A member with unlike atoms of an element gives the sort that its note names. Unless the quantity names an element, that atom can be of another element from one member to the next, as the one that binds comes first. Outside metals each face has its own zero, its vacuum level, so a change of binding energy between faces includes that of their potentials, and spectra wouldn't show it as it stands. Members can differ in their site and coverage, and their own records have the known errors."], "members": [{"member": "Hf (monomer)", "note": "1s of O in C9H21HfO3, bonded to C and Hf, and to Hf of the surface; its sort is unchecked against measurements", "r²SCAN": 536.61, "HSE06": 536.62, "PBEsol": 536.69}, {"member": "Ti", "note": "1s of O in C9H21O3Ti, bonded to C and Ti, and to Hf of the surface; its sort is unchecked against measurements", "r²SCAN": 536.46, "HSE06": 536.48, "PBEsol": 536.53}], "agreement": {"margin": 0.1, "all methods": {"on_each_member's_sign": {"agree": 2, "disagree": 0}, "on_each_pair's_order": {"agree": 1, "disagree": 0}}, "HSE06 against r²SCAN": {"on_each_member's_sign": {"agree": 2, "disagree": 0}, "on_each_pair's_order": {"agree": 1, "disagree": 0}, "mean_difference": 0.015, "mean_absolute_difference_as_percent_of_the_mean_size": 0.0, "mean_absolute_difference_in_changes_between_members_as_percent_of_their_mean_size": 6.7}, "PBEsol against r²SCAN": {"on_each_member's_sign": {"agree": 2, "disagree": 0}, "on_each_pair's_order": {"agree": 1, "disagree": 0}, "mean_difference": 0.075, "mean_absolute_difference_as_percent_of_the_mean_size": 0.0, "mean_absolute_difference_in_changes_between_members_as_percent_of_their_mean_size": 6.7}}}, {"quantity": "C 1s binding energy from the clean face's vacuum level, in eV", "methods_and_checks": ["Plane-wave PAW DFT in VASP 6.6.1, as the difference of total energies with and without a core hole, corrected on a surface for the hole's periodic images. Each functional takes the same structure, which r²SCAN+rVV10 in our DFT code relaxed, mostly from a learned potential's proposal. Each element's binding energies are tied to one measured line, so the functionals' agreement on their size shows little, and it's their changes between members that test them. The runs have a frozen core, and on our test molecules r²SCAN's 2p shifts of Al, Si, P and S were on average 6 to 7% larger than all-electron PySCF's, by up to 0.6 eV, and some metals' were off by as large a share or more. A small shift whose initial- and final-state parts nearly cancel can be off by a larger one. A member with unlike atoms of an element gives the sort that its note names. Unless the quantity names an element, that atom can be of another element from one member to the next, as the one that binds comes first. Outside metals each face has its own zero, its vacuum level, so a change of binding energy between faces includes that of their potentials, and spectra wouldn't show it as it stands. Members can differ in their site and coverage, and their own records have the known errors."], "members": [{"member": "Hf (monomer)", "note": "1s of C in C9H21HfO3, bonded to H, O and 2 C; its sort is unchecked against measurements", "r²SCAN": 291.83, "HSE06": 291.89, "PBEsol": 291.84}, {"member": "Ti", "note": "1s of C in C9H21O3Ti, bonded to H, O and 2 C; its sort is unchecked against measurements", "r²SCAN": 291.48, "HSE06": 291.56, "PBEsol": 291.46}], "agreement": {"margin": 0.1, "all methods": {"on_each_member's_sign": {"agree": 2, "disagree": 0}, "on_each_pair's_order": {"agree": 1, "disagree": 0}}, "HSE06 against r²SCAN": {"on_each_member's_sign": {"agree": 2, "disagree": 0}, "on_each_pair's_order": {"agree": 1, "disagree": 0}, "mean_difference": 0.07, "mean_absolute_difference_as_percent_of_the_mean_size": 0.0, "mean_absolute_difference_in_changes_between_members_as_percent_of_their_mean_size": 5.7}, "PBEsol against r²SCAN": {"on_each_member's_sign": {"agree": 2, "disagree": 0}, "on_each_pair's_order": {"agree": 1, "disagree": 0}, "mean_difference": -0.005, "mean_absolute_difference_as_percent_of_the_mean_size": 0.0, "mean_absolute_difference_in_changes_between_members_as_percent_of_their_mean_size": 8.6}}}, {"quantity": "shift from the substrate's own line, of a surface atom that the species has changed, in eV", "methods_and_checks": ["Plane-wave PAW DFT in VASP 6.6.1, as the difference of total energies with and without a core hole, corrected on a surface for the hole's periodic images. Each functional takes the same structure, which r²SCAN+rVV10 in our DFT code relaxed, mostly from a learned potential's proposal. Each element's binding energies are tied to one measured line, so the functionals' agreement on their size shows little, and it's their changes between members that test them. The runs have a frozen core, and on our test molecules r²SCAN's 2p shifts of Al, Si, P and S were on average 6 to 7% larger than all-electron PySCF's, by up to 0.6 eV, and some metals' were off by as large a share or more. A small shift whose initial- and final-state parts nearly cancel can be off by a larger one. A member with unlike atoms of an element gives the sort that its note names. Unless the quantity names an element, that atom can be of another element from one member to the next, as the one that binds comes first. Outside metals each face has its own zero, its vacuum level, so a change of binding energy between faces includes that of their potentials, and spectra wouldn't show it as it stands. Members can differ in their site and coverage, and their own records have the known errors."], "members": [{"member": "Hf (monomer)", "note": "4f7/2 of surface Hf bonded to 6 O, and to O of the species; its sort is unchecked against measurements", "r²SCAN": 0.15, "HSE06": 0.17, "PBEsol": 0.14}, {"member": "Ti", "note": "4f7/2 of surface Hf bonded to 6 O, and to O of the species; its sort is unchecked against measurements", "r²SCAN": 0.11, "HSE06": 0.13, "PBEsol": 0.09}], "agreement": {"margin": 0.1, "all methods": {"on_each_member's_sign": {"agree": 1, "disagree": 0, "too_close_to_tell": 1}, "on_each_pair's_order": {"agree": 0, "disagree": 0, "too_close_to_tell": 1}}, "HSE06 against r²SCAN": {"on_each_member's_sign": {"agree": 2, "disagree": 0}, "on_each_pair's_order": {"agree": 0, "disagree": 0, "too_close_to_tell": 1}, "mean_difference": 0.02, "mean_absolute_difference_as_percent_of_the_mean_size": 15.4, "mean_absolute_difference_in_changes_between_members_as_percent_of_their_mean_size": null}, "PBEsol against r²SCAN": {"on_each_member's_sign": {"agree": 1, "disagree": 0, "too_close_to_tell": 1}, "on_each_pair's_order": {"agree": 0, "disagree": 0, "too_close_to_tell": 1}, "mean_difference": -0.015, "mean_absolute_difference_as_percent_of_the_mean_size": 11.5, "mean_absolute_difference_in_changes_between_members_as_percent_of_their_mean_size": null}}}]}